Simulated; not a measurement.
{"formula": "Sc5SiSe4", "space_group": "I4/m", "property": "surface energy and work function", "of": {"face": "(1 0 0)", "terminations": ["half a plane of ScSe, with ScSi at 0.83 Å beneath it as cut", "half a plane of ScSe, with Se at 0.88 Å beneath it as cut"]}, "method": {"name": "r²SCAN on a slab", "program": "dft", "known_error": "In our r²SCAN tests, work functions were 0.2 eV too low on average and up to 0.7 (37 faces of 16 crystals), and five elements' mean surface energies within 21% of measurement; compounds' are untested."}, "notes": ["The surface stress is rough: in our test on one face of a metal, it went from 0.8 to 1.9 N/m with the mesh and the thickness.", "The cut leaves half of one plane on each side, and a face that ends in a whole plane can have very different values.", "The cut breaks 13.8 Sc–Se (2.73 to 2.85 Å), 4.2 Sc–Sc (3.68 Å) and 3.2 Sc–Si (2.60 Å) bonds per nm², for the two new faces together.", "The slab's two sides differ, so its energy and stress are their means, and any pair of numbers is in the order of the terminations.", "The slab is bare and stoichiometric. A learned potential (PET-OMat) chose its cut and starting positions, from which r²SCAN relaxed it, with its middle held. A reconstruction may have been missed, and no other thickness was tried."], "structure": {"cell": {"a": 8.669, "c": 5.45}, "sites": [["Sc", "2a", 0, 0, 0], ["Sc", "8h", 0.2149, 0.4056, 0], ["Si", "2b", 0, 0, 0.5], ["Se", "8h", 0.0971, 0.6974, 0]], "relaxed_in": "r²SCAN", "starting_structure": "a calculated one from the Alexandria database", "slab": {"atoms": 60, "thickness_A": 13.0, "surface_cell": {"a": 5.45, "b": 17.34, "gamma": 90.0}}}, "values": {"mean_surface_energy_J_per_m2": 0.88, "work_function_eV": [3.47, 2.95], "mean_tensile_surface_stress_averaged_over_directions_N_per_m": 1.2, "outer_atoms_move_out_from_slab_middle_A": [{"Se": 0.07, "Sc": -0.18}, {"Se": 0.12, "Sc": -0.38}]}, "ground_state": {"method": "r²SCAN", "program": "dft", "energy_above_hull_meV_per_atom": 4, "magnetic_order": "none"}, "notes_on_the_results": {"notes": ["Another cut of this face gives 0.8 J/m², as the mean of its two sides."]}, "run_times": {"this_property": ["The learned potential PET-OMat, first guess at the structure, which DFT may not use (10 atoms): 9 s on 4 vCPUs (AMD EPYC).", "The learned potential PET-OMat, screening and relaxations of candidate slabs, 3 runs (at most 112 atoms): from 47 s (1 face) to 3.7 min (14 faces) on 16 vCPUs (AMD EPYC), summing to 5.5 min.", "r²SCAN relaxation in a fixed cell (40 atoms, 25 k-points, cell with vacuum, 4 steps): 2.0 min on 4 vCPUs (Intel Xeon Platinum 8488C).", "r²SCAN relaxation in a fixed cell, 3 runs (cell with vacuum): from 41 s (30 atoms, 35 k-points, 5 steps) to 1.9 min (60 atoms, 21 k-points, 5 steps) on 16 vCPUs, summing to 3.4 min.", "r²SCAN single point, 4 runs: from 2.2 min (10 atoms, 1,100 k-points) to 3.9 min (10 atoms, 1,176 k-points) on 4 vCPUs, summing to 13 min.", "r²SCAN single point, 4 runs: from 35 s (10 atoms, 1,050 k-points) to 2.0 min (60 atoms, 40 k-points, cell with vacuum) on 16 vCPUs (AMD EPYC), summing to 4.3 min.", "Together these used 4.5 vCPU-hours.", "These runs were for 4 cuts of its faces together."]}}